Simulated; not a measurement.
{"formula": "CaY3Fe", "space_group": "Pm-3m", "property": "plasma frequency and Fermi velocity", "method": {"name": "r²SCAN", "program": "The DFT code and BoltzTraP2 26.3.1", "known_error": "In our tests on 28 metals, its plasma frequencies missed the measured ones by 13% in the median and were mostly too high, most of all in the magnets Fe and FeSn, at 1.7 and 2.6 times the measured."}, "notes": ["BoltzTraP2 interpolated the bands from 60 irreducible k-points. The sums over the Fermi surface are at 300 K, without spin–orbit coupling. The plasma frequency is Drude's, unscreened. All electrons are taken to have one mean free path λ, which isn't calculated. Correlations that make electrons heavier are left out.", "These are the figures of the magnetic order that is given, and can change much with that order.", "The remaining notes are on the crystal's structure and ground state.", "r²SCAN puts the magnetic metals Cr, Fe and Co too low in energy beside many of their compounds, so one that has been made can seem unstable, most of all where that element is among its competing phases.", "r²SCAN can give a metal moments that are too large, or that the real one lacks, and can choose the wrong order."], "structure": {"cell": {"a": 5.403}, "sites": [["Ca", "1a", 0, 0, 0], ["Y", "3c", 0, 0.5, 0.5], ["Fe", "1b", 0.5, 0.5, 0.5]], "relaxed_in": "r²SCAN", "starting_structure": "a calculated one from the Alexandria database"}, "values": {"plasma_frequency_eV": 2.97, "rms_fermi_velocity_1e5_m_per_s": 3.69, "resistivity_times_mean_free_path_1e-16_ohm_m2": 21.9, "spin_polarisation_of_current_percent": 1}, "ground_state": {"method": "r²SCAN", "program": "dft", "energy_above_hull_meV_per_atom": 169, "magnetic_order": "ferrimagnetic"}, "notes_on_the_results": {"notes": ["The mean plasma frequency is 2.10 eV for the majority spin and 2.09 eV for the minority spin, which add in squares. In these sums the two spins have 0.47 and 0.31 states per eV and atom, with root-mean-square velocities of 3.38 and 4.12 × 10⁵ m/s. With one relaxation time, the current's spin polarisation is 1%, in favour of the majority spin."]}, "run_times": {"this_property": ["r²SCAN single point with band energies, 2 runs (5 atoms, 1,024 k-points, spin-polarised): 52 s (bands at 28 k-points) and 60 s (bands at 60 k-points) on 4 vCPUs (Intel Xeon).", "r²SCAN single point with band energies (5 atoms, 1,024 k-points, bands at 320 k-points, spin-polarised): 9 s on 16 vCPUs (AMD EPYC).", "BoltzTraP2, band interpolation and Boltzmann transport, 2 runs (5 atoms, 10 bands): 3 s (28 irreducible k-points) and 4 s (60 irreducible k-points) on 4 vCPUs (Intel Xeon).", "Together these used 10 vCPU-minutes."]}}